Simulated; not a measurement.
{"material": "amorphous SiO₂/largely crystalline HfO₂ with an oxide layer of 50% Ac and 50% Hg", "family": "dipole layers between amorphous silica and largely crystalline hafnia", "design": {"dopant": "Hg", "codopant": "Ac", "share": 50}, "added_cations_1e14_per_cm2": {"Ac": 3.63, "Hg": 3.63}, "method": "Learned potentials made this structure. NEP89 quenched the two films, and PET-MAD relaxed them, and then, with every mass set to 25 u, melted the middle of the stack at 5000 K, held it at 3200 K for 4.5 ps, cooled it to 1400 K in 9 ps and then to 100 K, and relaxed it. r²SCAN at 500 eV (PAW, Γ point, dipole correction) then relaxed it for up to 12 steps, towards 0.12 eV/Å. Atoms tagged 0 stayed where the potentials put them, and those tagged 2 moved as one body. The undoped stacks' and crystalline oxides' values were calculated beforehand in the DFT code, with the same PAW files. A threshold shift is the vacuum step of a blank, which is the same stack with a layer of HfO₂, less this stack's.", "check_against_measurements": "This method missed its check: for six elements, differences between mean shifts were 0.32 V off, where 0.25 was allowed and predicting no change gives 0.44. That supports a large change's direction, and not its size. The other quantities are unchecked. No measured shift was compared for Ac. No measured shift was compared for Hg.", "limits": "There is no silicon channel, gate metal or fixed charge, and the layer was put at the interface by hand. The potentials have no explicit long-range electrostatics. PET-MAD's energies favour large dipoles more than r²SCAN's do, so it probably exaggerates differences between layers. The slab's free faces can set its gap. The melt's height is fixed by an assumed volume for each oxide, which the added thickness mostly repeats.", "note": "This is one small glass. Its step scatters from glass to glass by 0.6 to 1.2 V, depending on the layer, so only the mean of many is a prediction. A state's shares are as the DFT code divides it among the atoms, and another division would give other shares.", "zero_of_the_shifts": "The blank only adds HfO₂ to HfO₂, which should shift nothing, yet its vacuum step lies 0.26 ± 0.05 V from that of the stack with no layer, for an unknown cause. So the zero of these shifts is unsure by about that much, and those from the blank were mostly more negative than the measured ones.", "r2SCAN": {"vacuum_step_hafnia_less_silica_eV": -0.47, "slab_gap_eV": 0.229, "highest_filled_state_shares": {"O": 0.95, "Si": 0.0, "Hf": 0.05, "Ac": 0.0, "Hg": 0.0}, "lowest_empty_state_shares": {"O": 0.6, "Si": 0.02, "Hf": 0.02, "Ac": 0.0, "Hg": 0.36}, "threshold_shift_V": -0.82, "largest_force_left_eV_per_angstrom": 1.58, "dopants": {"Ac": {"effective_coordination_number": 6.38, "oxygen_bond_angstrom": 2.535, "share_of_its_oxygens_on_Si": 0.38, "share_of_its_oxygens_on_Hf": 0.67}, "Hg": {"effective_coordination_number": 2.4, "oxygen_bond_angstrom": 2.157, "share_of_its_oxygens_on_Si": 0.5, "share_of_its_oxygens_on_Hf": 0.5}}, "Si_O_Si_bridges": 42, "oxygens_on_one_Si": 12, "O_O_bonds": 0}, "structure_from_the_learned_potentials": {"cell_angstrom": [10.5, 10.5, 30.0], "elements": "O Si O Si O O O Si Si Si Si O O O O O O O Si O O O O O O O O Si Si O O O Si Si Si Si O O O O O Si O Si Si O O Si O O O Si Si Si O O Si O O O O O O O O O O Si Si O O Si O O O Hf Hf O O O O Hf Hf O O Hf O O O Hf Hf O Hf O O O O O O Hf Hf Hf O Hf Hf O O O O O O O O O Hf Hf Hf O O O O Hf Hf O O O Hf O O Hf O Hf Hf O Hf O O O O Hf O O O O Ac Hg Hg O O O Ac Ac O O O O Ac O O Hg Hg O", "tags": "000111001000100001110011001000101100001100001110000111111100111110111110122111221122221221111121112222111211111111122221222222111121212122122222111111111111111111", "positions_angstrom": [[5.39, 8.342, 6.095], [2.246, 3.444, 6.179], [2.34, 6.485, 8.163], [4.045, 0.868, 14.693], [9.085, 5.23, 10.888], [5.676, 0.022, 12.42], [1.194, 2.421, 5.462], [0.856, 8.887, 6.678], [8.932, 4.029, 9.773], [4.861, 2.137, 6.794], [2.404, 6.354, 6.534], [0.125, 1.775, 7.787], [9.976, 9.613, 10.488], [1.341, 10.381, 6.24], [5.27, 7.155, 8.411], [6.27, 3.005, 6.806], [5.158, 4.375, 8.654], [1.219, 4.764, 11.541], [1.98, 3.358, 11.278], [7.63, 8.704, 12.84], [3.773, 2.955, 5.887], [7.704, 4.504, 8.69], [7.995, 0.728, 13.449], [10.347, 6.514, 12.815], [3.962, 6.274, 6.165], [1.108, 8.76, 8.275], [2.65, 8.144, 10.17], [6.443, 4.4, 7.658], [5.823, 9.786, 6.709], [7.312, 9.922, 6.12], [7.712, 0.013, 10.897], [1.628, 7.661, 5.939], [4.577, 1.036, 11.834], [3.073, 8.349, 14.129], [0.986, 2.712, 8.767], [5.941, 8.342, 9.266], [6.418, 5.698, 6.666], [5.719, 9.681, 8.338], [3.491, 0.002, 11.157], [3.13, 1.686, 15.723], [4.353, 1.982, 8.345], [0.433, 1.247, 6.283], [5.031, 0.62, 6.235], [8.786, 10.09, 6.673], [8.2, 2.02, 14.514], [5.183, 8.478, 10.657], [3.576, 8.244, 12.6], [1.553, 7.498, 9.177], [9.752, 8.802, 6.41], [9.444, 0.815, 5.821], [1.853, 4.984, 5.844], [0.548, 6.72, 14.288], [0.028, 5.854, 11.344], [3.682, 8.87, 11.138], [1.661, 2.526, 12.596], [3.31, 3.795, 10.426], [7.226, 10.191, 12.433], [5.126, 2.155, 10.776], [0.121, 3.906, 9.414], [8.699, 10.322, 8.288], [7.563, 8.284, 9.529], [3.904, 7.287, 14.979], [3.336, 9.88, 14.627], [0.435, 6.819, 10.1], [1.506, 2.094, 10.172], [2.088, 3.343, 7.778], [1.488, 8.046, 14.143], [8.56, 9.596, 9.766], [4.508, 3.099, 9.546], [1.415, 5.435, 14.836], [8.673, 2.617, 10.448], [5.295, 6.881, 6.809], [9.015, 7.349, 20.494], [7.857, 0.534, 24.534], [7.529, 9.284, 22.721], [5.176, 5.815, 20.428], [8.386, 3.362, 17.996], [1.598, 5.73, 19.082], [10.298, 0.539, 24.483], [5.0, 9.29, 22.525], [3.362, 9.582, 19.536], [2.569, 3.861, 19.06], [1.166, 4.034, 23.01], [2.606, 4.033, 24.536], [5.047, 7.539, 24.483], [9.002, 5.784, 24.11], [9.2, 4.074, 19.753], [7.857, 4.034, 24.538], [2.279, 2.284, 22.722], [10.412, 2.327, 20.301], [9.186, 0.169, 17.252], [2.591, 7.406, 17.348], [4.077, 6.278, 16.729], [5.905, 0.549, 20.83], [2.607, 0.533, 24.536], [6.172, 6.677, 16.004], [5.574, 0.719, 15.216], [0.548, 0.492, 20.888], [7.529, 2.286, 22.723], [3.751, 5.784, 24.111], [3.752, 9.283, 24.11], [6.416, 4.036, 23.011], [1.057, 3.989, 20.867], [10.262, 5.799, 20.251], [10.069, 9.113, 20.353], [2.279, 9.284, 22.721], [3.884, 2.189, 18.886], [8.766, 9.587, 18.965], [4.035, 1.644, 13.242], [9.315, 1.622, 18.748], [10.084, 6.889, 15.582], [6.366, 4.162, 20.918], [6.701, 2.594, 18.698], [9.914, 6.455, 18.308], [5.407, 2.463, 20.159], [1.165, 0.534, 23.01], [9.003, 2.285, 24.111], [10.298, 4.04, 24.48], [10.252, 2.291, 22.526], [1.001, 7.542, 20.895], [7.857, 7.534, 24.535], [1.166, 7.534, 23.008], [9.002, 9.284, 24.11], [2.606, 7.533, 24.534], [10.25, 9.293, 22.524], [10.25, 5.793, 22.525], [5.104, 9.176, 20.386], [5.881, 9.081, 18.543], [1.301, 2.357, 18.854], [2.317, 7.792, 19.352], [2.279, 5.783, 22.721], [0.729, 5.808, 16.987], [6.416, 7.534, 23.01], [0.418, 0.551, 16.463], [6.416, 0.534, 23.009], [10.423, 4.025, 16.934], [7.529, 5.783, 22.724], [10.298, 7.539, 24.481], [6.318, 7.531, 20.839], [3.752, 2.283, 24.112], [5.001, 2.29, 22.527], [5.047, 4.038, 24.483], [5.047, 0.536, 24.482], [5.0, 5.793, 22.526], [1.178, 2.962, 15.09], [5.801, 10.254, 16.94], [6.807, 4.787, 15.231], [3.813, 7.346, 20.593], [9.679, 2.41, 13.963], [7.694, 5.02, 17.312], [7.71, 7.4, 18.101], [10.043, 1.201, 11.706], [0.875, 9.13, 18.814], [5.117, 6.138, 18.428], [7.074, 3.114, 14.139], [2.886, 4.657, 17.094], [2.365, 0.456, 17.829], [3.923, 4.206, 20.418], [8.28, 1.788, 16.162], [6.383, 5.672, 12.177], [6.909, 7.876, 14.516], [8.044, 9.267, 16.409]]}, "structure_after_r2SCAN": {"cell_angstrom": [10.5, 10.5, 30.0], "elements": "O Si O Si O O O Si Si Si Si O O O O O O O Si O O O O O O O O Si Si O O O Si Si Si Si O O O O O Si O Si Si O O Si O O O Si Si Si O O Si O O O O O O O O O O Si Si O O Si O O O Hf Hf O O O O Hf Hf O O Hf O O O Hf Hf O Hf O O O O O O Hf Hf Hf O Hf Hf O O O O O O O O O Hf Hf Hf O O O O Hf Hf O O O Hf O O Hf O Hf Hf O Hf O O O O Hf O O O O Ac Hg Hg O O O Ac Ac O O O O Ac O O Hg Hg O", "tags": "000111001000100001110011001000101100001100001110000111111100111110111110122111221122221221111121112222111211111111122221222222111121212122122222111111111111111111", "positions_angstrom": [[5.39, 8.342, 6.095], [2.246, 3.444, 6.179], [2.34, 6.485, 8.163], [4.089, 0.963, 14.587], [9.081, 5.22, 10.884], [5.718, -0.023, 12.349], [1.194, 2.421, 5.462], [0.856, 8.887, 6.678], [8.932, 3.982, 9.756], [4.861, 2.137, 6.794], [2.404, 6.354, 6.534], [0.125, 1.775, 7.787], [9.985, 9.459, 10.457], [1.341, 10.381, 6.24], [5.27, 7.155, 8.411], [6.27, 3.005, 6.806], [5.158, 4.375, 8.654], [1.251, 4.752, 11.521], [2.003, 3.328, 11.265], [7.584, 8.511, 12.582], [3.773, 2.955, 5.887], [7.704, 4.504, 8.69], [8.03, 0.491, 13.445], [10.336, 6.554, 12.728], [3.962, 6.274, 6.165], [1.108, 8.76, 8.275], [2.628, 8.14, 10.191], [6.443, 4.4, 7.658], [5.823, 9.786, 6.709], [7.312, 9.922, 6.12], [7.754, -0.015, 10.83], [1.628, 7.661, 5.939], [4.666, 1.033, 11.745], [3.038, 8.488, 14.1], [0.986, 2.712, 8.767], [5.941, 8.342, 9.266], [6.418, 5.698, 6.666], [5.719, 9.681, 8.338], [3.569, 0.026, 11.037], [3.252, 1.833, 15.632], [4.353, 1.982, 8.345], [0.433, 1.247, 6.283], [5.031, 0.62, 6.235], [8.786, 10.09, 6.673], [8.21, 1.861, 14.437], [5.189, 8.435, 10.658], [3.565, 8.333, 12.59], [1.553, 7.498, 9.177], [9.752, 8.802, 6.41], [9.444, 0.815, 5.821], [1.853, 4.984, 5.844], [0.533, 6.811, 14.209], [0.072, 5.832, 11.293], [3.694, 8.888, 11.107], [1.684, 2.499, 12.576], [3.355, 3.75, 10.454], [7.245, 10.07, 12.321], [5.246, 2.157, 10.714], [0.121, 3.906, 9.414], [8.699, 10.322, 8.288], [7.562, 8.238, 9.5], [3.854, 7.477, 15.009], [3.245, 10.037, 14.559], [0.42, 6.768, 10.033], [1.524, 2.095, 10.153], [2.088, 3.343, 7.778], [1.441, 8.158, 14.062], [8.584, 9.534, 9.726], [4.542, 3.089, 9.537], [1.392, 5.543, 14.777], [8.698, 2.593, 10.46], [5.295, 6.881, 6.809], [8.916, 7.29, 20.313], [7.785, 0.494, 24.351], [7.457, 9.244, 22.538], [5.022, 5.76, 20.272], [8.332, 3.269, 17.86], [1.407, 5.71, 18.902], [10.226, 0.498, 24.3], [4.928, 9.25, 22.341], [3.181, 9.569, 19.448], [2.455, 3.817, 18.906], [1.094, 3.994, 22.826], [2.534, 3.992, 24.353], [4.975, 7.498, 24.3], [8.931, 5.744, 23.926], [9.093, 3.971, 19.61], [7.785, 3.994, 24.355], [2.208, 2.244, 22.539], [10.361, 2.27, 20.147], [9.248, 0.072, 17.205], [2.485, 7.328, 17.226], [3.975, 6.198, 16.574], [5.789, 0.512, 20.626], [2.535, 0.493, 24.352], [6.016, 6.483, 15.608], [5.617, 0.717, 15.069], [0.467, 0.433, 20.691], [7.457, 2.245, 22.539], [3.679, 5.743, 23.928], [3.68, 9.242, 23.926], [6.344, 3.995, 22.828], [0.978, 3.946, 20.677], [10.158, 5.718, 20.112], [9.968, 9.093, 20.217], [2.207, 9.244, 22.538], [3.818, 2.193, 18.708], [8.578, 9.592, 18.931], [4.116, 1.691, 13.118], [9.26, 1.571, 18.568], [9.971, 6.963, 15.421], [6.274, 4.145, 20.708], [6.633, 2.559, 18.511], [9.615, 6.211, 18.134], [5.316, 2.433, 19.998], [1.094, 0.494, 22.827], [8.931, 2.244, 23.928], [10.226, 3.999, 24.297], [10.18, 2.251, 22.342], [0.88, 7.51, 20.71], [7.786, 7.494, 24.352], [1.095, 7.494, 22.824], [8.93, 9.244, 23.927], [2.535, 7.492, 24.351], [10.179, 9.253, 22.341], [10.178, 5.752, 22.341], [4.948, 9.151, 20.237], [5.684, 9.091, 18.366], [1.234, 2.291, 18.688], [2.179, 7.787, 19.182], [2.207, 5.742, 22.538], [0.58, 5.796, 16.872], [6.344, 7.494, 22.827], [0.396, 0.554, 16.307], [6.344, 0.493, 22.826], [10.34, 3.996, 16.775], [7.458, 5.743, 22.54], [10.226, 7.499, 24.297], [6.202, 7.496, 20.607], [3.68, 2.243, 23.928], [4.93, 2.249, 22.344], [4.975, 3.998, 24.299], [4.976, 0.495, 24.299], [4.928, 5.752, 22.343], [1.191, 2.962, 15.024], [5.724, 10.287, 16.81], [6.848, 4.799, 14.909], [3.685, 7.294, 20.382], [9.666, 2.289, 13.874], [7.632, 4.851, 16.843], [7.49, 7.341, 18.214], [10.114, 1.081, 11.708], [0.672, 9.085, 18.568], [5.055, 6.067, 18.234], [7.111, 2.991, 14.046], [2.747, 4.616, 16.952], [2.39, 0.415, 17.629], [3.791, 4.17, 20.276], [8.245, 1.576, 16.061], [7.351, 6.052, 12.5], [7.626, 8.172, 14.739], [8.027, 9.109, 16.444]]}, "run_times": ["melt and quench of 2 cells with the learned potential PET-MAD, 64 runs (162 atoms): 2,187 to 12,971 s each on 4 vCPUs (AMD EPYC, Intel Xeon).", "r²SCAN relaxation, 117 runs (162 atoms): 395 to 4,771 s each on 16 vCPUs (AMD EPYC, Intel Xeon).", "HSE06 single point (162 atoms): 1,364 s on 16 vCPUs (AMD EPYC)."]}